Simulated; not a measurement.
{"formula": "Ta4AuC3", "space_group": "P6_3/mmc", "property": "Mössbauer parameters", "of": {"nucleus": "197Au"}, "method": {"name": "r²SCAN", "program": "dft", "known_error": "Those of linear gold(I) were 11 to 38% too small, and those of square-planar gold(III) up to 1.9 mm/s off, most of all where the measured one is near zero."}, "notes": ["Spin–orbit coupling is left out, which can move the gradients at and beside Ta and Au. In our tests it moved some heavy elements' by next to nothing, and Bi's in Bi₂Se₃ by over half.", "The line was fitted to shifts from −1.47 to +2.45 mm/s, so one outside that range may be further off."], "structure": {"cell": {"a": 3.135, "c": 24.3}, "sites": [["Ta", "4e", 0, 0, 0.1562], ["Ta", "4f", "1/3", "2/3", 0.0548], ["Au", "2c", "1/3", "2/3", 0.25], ["C", "2a", 0, 0, 0], ["C", "4f", "1/3", "2/3", 0.6077]], "relaxed_in": "r²SCAN", "starting_structure": "a calculated one from the Open Quantum Materials Database"}, "values": {"sites": {"Au": {"isomer_shift_mm_per_s": null, "quadrupole_splitting_mm_per_s": -4.08, "Vzz_1e21_V_per_m2": -38.5, "asymmetry": 0, "Vzz_axis": "along c"}}}, "ground_state": {"method": "r²SCAN", "program": "dft", "energy_above_hull_meV_per_atom": 27, "magnetic_order": "none"}, "notes_on_the_results": {"notes": ["The parameters are for atoms at rest. Velocities are for the γ ray of 77.3 keV. The splitting has the sign of eQVzz, for the ground level's tabulated quadrupole moment Q of +547 mb (Stone, IAEA, INDC(NDS)-0833, 2021).", "At Au the isomer shift comes out as +3.80 mm/s.", "By Löwdin's projections in the DFT code, Au's d orbitals hold 9.55 electrons, and dxy + dx²−y² − (dxz + dyz)/2 − dz² is +0.08, with z along the axis of Vzz. These counts move charge from anions to cations, so they compare only between sites with like neighbours, and to about 0.03 electron. A positive imbalance makes Vzz more positive, but uneven p orbitals, which aren't counted, often outweigh it.", "The isomer shift is against a source in Pt, from the density at the nucleus by a straight line that is fitted to the measured shifts of 12 sites. It misses those by nearly a fifth of their range, so the shift isn't given as a value."]}, "run_times": {"this_property": ["r²SCAN single point with electric field gradients (16 atoms, 1,200 k-points): 2.1 min on 4 vCPUs (Intel Xeon).", "r²SCAN single point with electric field gradients on a coarser k-mesh as a check (16 atoms, 512 k-points): 71 s on 4 vCPUs (Intel Xeon).", "r²SCAN single point (16 atoms, 512 k-points): 22 s on 4 vCPUs (AMD EPYC).", "Together these used 15 vCPU-minutes."]}}